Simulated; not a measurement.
{"fragment": "N2H4", "formula": "H4N2", "covered_by": "NH*, 8 in the cell, or 7.8 a nm²", "face": "Ir(111)", "about": "Part of a network of reactions for the thermal atomic layer deposition of Ir on itself. The slab was cut from the crystal at rev-vdW-DF2's lattice (a = 3.859 Å), and is 11.1 Å thick, with its lowest 67% of atoms held. In rev-vdW-DF2's tests of this slab with Cl, CO and an adatom, a finer k-mesh than the energies' moved an energy of adsorption by up to 0.02 eV (1.0%), a wider cell (where the site was the same) by 0.05 eV (2.3%), and more held layers by 0.06 eV (2.9%), where the percentages are of those energies' mean size.", "method": "Plane-wave PAW DFT in our DFT code. rev-vdW-DF2 made the structures and vibrations, from starts that learned potentials proposed, and r²SCAN+rVV10, optB88-vdW and RPBE are single points on those structures. optB88-vdW is close kin to rev-vdW-DF2, so their agreement shows little. RPBE has no dispersion, so it binds large fragments too weakly, to the slab and to each other. A star marks what is adsorbed. Energies are electronic, with no zero-point energy unless they say so. PET-MAD ran with D3 dispersion. The slab is Ir96, with its lowest 64 atoms held, in a cell of 1.03 nm² by 30 Å, with a dipole correction. Its k-mesh is 2×2 shifted for structures and 3×3 shifted for energies, which are extrapolated from a Gaussian smearing of 0.2 eV. Each energy had a search for lower electronic states. rev-vdW-DF2's also tested for a magnet, and the other methods have spin only where it found one. In a bond or a structure the slab's atoms are marked (s) and the layer's (l), and z is from the slab's highest atom under the layer alone. Atoms count as bonded within 1.22 times the sum of their covalent radii plus 0.1 Å, and hollows of different stacking aren't told apart. Wavenumbers are with the slab held still, so by the reduced mass the stretch of a bond to one of its atoms is too low, by up to about half where that atom is much the lighter. The layer is held still too, so the stretch of a heavy atom's bond to one of its light atoms can be several times too low. The layer's copies are spectators, and whatever the equation names is added to them. Every structure has that same count, which stay whole on the slab but are arranged anew, and its energy is taken against the layer alone, as its own search arranged it, which needn't be the lowest way. What is added can squeeze the spectators into the rest of a small cell, which can cost more than on a wide face at this coverage. Only a metal atom that is added, bare or in a complex, may bond to spectators, and not if one of its ligands is their like. Any other bond to one counts as another species, and so as another step. Whether such a layer would form, or last at a process's temperature, isn't tested here.", "the_layer_alone_in_rev-vdW-DF2": {"copies_by_their_bonds": {"N to 3 Ir": 8}}, "known_errors": ["Against 9 binding energies of H, O and small molecules on Ru, Rh and Ir, derived from measurements, the mean absolute error was 0.33 eV (29% of the mean size) in rev-vdW-DF2, 0.49 (43%) in r²SCAN+rVV10, 0.33 (29%) in optB88-vdW and 0.29 (25%) in RPBE. In rev-vdW-DF2, all of them were too strong. RPBE's error is mostly that of NH₃ and two alkanes, which it binds too weakly or not at all. In rev-vdW-DF2, 7 differences between them of over 0.2 eV (0.61 on average) were 25% off, and 100% had the right sign. So rev-vdW-DF2 missed our pass mark (0.2 eV and 25%, with differences under 50% off and 85% right in sign). Trends between faces are barely tested. No measured case had a halogen, a precursor or a large ligand, or was on Mo or a compound.", "That check is of clean faces. Among spectators only two values were checked, water's binding among O on Ru and CO's barrier to burning among O on Rh (with 0.44 of a layer, against the measured 0.5), and the mean absolute error was 0.18 eV (20% of the mean size) in rev-vdW-DF2, 0.33 (37%) in r²SCAN+rVV10, 0.18 (21%) in optB88-vdW and 0.27 (30%) in RPBE. These are too few for a pass.", "A lower arrangement may exist. A fragment that is no step's reactant has seldom had such a start.", "Of 161 random states and tops on covered faces, a search twice as long from another seed found one lower by over 0.1 eV for 29 (18%), by 1.12 eV at most, and only a higher one for 25. It found one for 1 of the 2 that had none.", "In 14 random cases with no spin in the narrower cells, VASP's r²SCAN+rVV10 gave the saddles' heights over their two ends within 0.008 eV of this program's on average (1.0% of their mean size), and 0.04 eV at worst."], "search": "The learned potential PET-MAD relaxed 72 starts, and then 32 changes to the lowest. Another learned potential relaxed the lowest again. DFT relaxed 5 of the proposed structures.", "reaction": "N2H4(g) → N2H4*", "its_energy_eV": {"covered": {"rev-vdW-DF2": -0.77, "r²SCAN+rVV10": -1.06, "optB88-vdW": -0.75, "RPBE": 0.25, "range": "1.31 eV, 185% of their mean size (0.31 eV without RPBE)", "signs": "differ, but only by RPBE's"}, "clean": {"rev-vdW-DF2": -1.73, "r²SCAN+rVV10": -1.99, "optB88-vdW": -1.65, "RPBE": -0.74}}, "rise_from_the_clean_face_eV": {"rev-vdW-DF2": 0.96, "r²SCAN+rVV10": 0.93, "optB88-vdW": 0.9, "RPBE": 0.99, "range": "0.09 eV, 10% of their mean size (0.06 eV without RPBE)", "signs": "agree"}, "in_rev-vdW-DF2": {"bonded": "N to 1 Ir", "bonded_on_the_clean_face": "N to 1 Ir (×2)", "bonds_to_the_slab_Å": {"N4–Ir(s)": [2.16]}, "own_bonds_Å": {"N1–H2": 1.03, "N1–H3": 1.03, "N1–N4": 1.46, "N4–H5": 1.03, "N4–H6": 1.03}, "bader_charge_e": 0.15, "bader_charges_e": {"N1": -0.67, "H2": 0.35, "H3": 0.35, "N4": -0.65, "H5": 0.38, "H6": 0.38}, "work_function_eV": {"the_layer_alone": 2.9, "with_it": 2.94}, "wavenumbers_cm-1": "61 129 144 236 270 413 605 904 1084 1105 1214 1424 1549 1613 3223 3279 3312 3385", "to_the_nearest_spectators_Å": ["H6–N(l) 2.37", "H5–N(l) 2.59", "H2–N(l) 2.84"], "structure_Å": "N1 0.00 0.00 2.83; H2 0.39 0.90 2.51; H3 0.65 -0.67 2.37; N4 -1.20 -0.13 2.01; H5 -1.70 -0.98 2.30; H6 -1.81 0.67 2.24; Ir(s) -1.10 -0.15 -0.15; N(l) -3.77 1.41 1.13; N(l) -1.24 -3.27 1.17; N(l) 2.90 0.67 1.19"}, "run_times": ["a search for a fragment's layers with the learned potential PET-MAD (136 atoms): 1,955 s on 16 vCPUs (AMD EPYC).", "anneals by molecular dynamics, and relaxations with a learned potential, and not DFT (112 atoms): 103 s on one shared H100.", "relaxations with a learned potential, and not DFT, 2 runs (112 to 118 atoms): 1 s each on one shared H100.", "rev-vdW-DF2 relaxation of a slab in our DFT code, 10 runs (112 to 118 atoms): 80 to 528 s each on 16 vCPUs (AMD EPYC, Intel Xeon).", "rev-vdW-DF2 single point on a slab in our DFT code, with a search for lower electronic states, 5 runs (112 to 118 atoms): 55 to 905 s each on 16 vCPUs (AMD EPYC, Intel Xeon).", "a search for a fragment's poses with the learned potential PET-MAD (102 atoms): 273 s on 16 vCPUs (AMD EPYC).", "a search for a fragment's poses among spectators with the learned potential PET-MAD (118 atoms): 386 s on 16 vCPUs (Intel Xeon).", "r²SCAN+rVV10 single point on a slab in our DFT code, with a search for lower electronic states, 2 runs (112 to 118 atoms): 339 to 388 s each on 16 vCPUs (AMD EPYC, Intel Xeon).", "optB88-vdW single point on a slab in our DFT code, with a search for lower electronic states, 2 runs (112 to 118 atoms): 177 to 204 s each on 16 vCPUs (AMD EPYC, Intel Xeon).", "RPBE single point on a slab in our DFT code, with a search for lower electronic states, 2 runs (112 to 118 atoms): 57 to 88 s each on 16 vCPUs (AMD EPYC).", "rev-vdW-DF2 force constants of an adsorbate by finite differences in our DFT code (118 atoms): 1,722 s on 16 vCPUs (Intel Xeon)."]}